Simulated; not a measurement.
{"formula": "K2SrCl4", "space_group": "Pbam", "property": "Bader charges", "method": {"name": "r²SCAN+rVV10, with Bader's analysis of the density", "program": "our DFT code", "known_error": "In our tests on over 100 crystals, our DFT code's and VASP's mean charges of an element differed by 0.01 e in the median, and by about 0.3 e at most, in perchlorates, where our DFT code's match a calculation with all the electrons."}, "notes": ["A Bader charge is not an oxidation state: in a salt it's usually smaller, and in an alloy it also counts how the atoms share the space.", "Our own script averages the atoms' charges, and gives any maximum of the density on a bond between two like atoms of a non-metal or metalloid to those atoms.", "The remaining notes are on the crystal's structure and ground state.", "The gap of a halide in r²SCAN+rVV10 is typically 25 to 35% too narrow, by our tests."], "structure": {"cell": {"a": 7.689, "b": 12.565, "c": 4.438}, "sites": [["K", "4g", 0.0786, 0.3165, 0], ["Sr", "2b", 0, 0, 0.5], ["Cl", "4g", 0.2336, 0.0474, 0], ["Cl", "4h", 0.1426, 0.7913, 0.5]], "relaxed_in": "r²SCAN+rVV10", "starting_structure": "a calculated one from the Alexandria database"}, "values": {"mean_charges_e": {"K": 0.86, "Sr": 1.62, "Cl": -0.84}, "mean_basin_volumes_Å3": {"K": 21.0, "Sr": 18.8, "Cl": 36.2}}, "ground_state": {"method": "r²SCAN+rVV10", "program": "our DFT code", "energy_above_hull_meV_per_atom": 18, "magnetic_order": "none"}, "notes_on_the_results": {"notes": ["The basins leave out 4% of the cell, where the density is under 0.001 electrons per bohr³.", "The remaining notes are on the crystal's structure and ground state.", "Another structure of this formula, one from the Materials Project in space group Cc, lies 7 meV per atom below the crystal."]}, "run_times": {"this_property": ["Our DFT code, r²SCAN+rVV10 single point with Bader charges (14 atoms, 135 k-points): 10 s on 16 vCPUs (Intel Xeon)."]}}